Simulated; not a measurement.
{"material": "amorphous Hf₀.₆La₀.₄O₁.₈ on GaN", "family": "amorphous insulators on GaN and silicon carbide", "design": {"channel": "GaN", "host": "Hf", "guest": "La", "share": 0.4, "nitrogen": 0}, "what": "band alignment of amorphous Hf₀.₆La₀.₄O₁.₈ on GaN(0001)", "method": "The line-up is the mean of 10 stacks in r²SCAN, and the insulator's edges are the median of 6 vibrating cells in dielectric-dependent PBE0. All were quenched with the learned potential PET-MAD. The channel's edges are HSE06's, with spin–orbit coupling. The code is our DFT code, but for the channel's lattice and spin–orbit shift and the permittivity, which are VASP's. The interfaces are abrupt, with no interlayer. A stack has a gap if r²SCAN gives it over 0.3 eV at its one k-point. The others are averaged in, and the barriers are unsound if they are the majority. The optical permittivity is from r²SCAN in VASP.", "check_against_measurements": {"summary": "Barriers for holes were compared with 18 photoemission values from three groups, mostly of simple oxides on GaN. A change of insulator within one group's values was 0.63 eV off, against 1.03 eV for predicting no change, but among the metal oxides alone it was hardly better than predicting no change. Barriers for electrons failed the same check (1.6 eV off, no better than no change), and oxynitrides, the interface's own dipole and the other properties are unchecked.", "properties": {"barrier for holes": {"bar": "missed, with an error in a change of 0.63 eV, where 0.5 was allowed and predicting no change gives 1.03", "least_change_taken_as_resolved": "0.65 eV"}}, "failed": {"barrier for electrons": "an error in a change of 1.63 eV, against a bar of 0.50 and 1.60 for predicting no change"}}, "known_limit": "Against 12 measured cases on GaN and SiC, ten of this method's conduction edges were within about 0.8 eV, as often high as low. MgO's was about 3 eV too low, and that of an oxide of Al and Ti 1.5 eV too high. So a change in the barrier for electrons between insulators was no better than predicting none.", "caveats": ["By our own rule, a cell is partly crystallised if its cations' strongest Bragg peak is over half a perfect crystal's. Glassy ones have 0.15 to 0.4 of it, and some lie between.", "The hybrid's gaps of these glasses can miss those of real films by about 2 eV either way. Silica's is 9.9 eV against a measured 8.9 (Afanas'ev and Stesmans, 2000), and MgO's barriers on GaN are 2.3 eV for holes and 0.1 for electrons, against a measured 1.2 and 2.8 (Supardan and colleagues, 2019)."], "against_photoemission": "This very pair wasn't compared. In the check's HfO₂ on GaN, the barrier for holes is 0.31 eV above the median of 2 series of measurements (whose values span 1.3 eV). This design may miss by another amount.", "percent_of_stacks_with_a_gap": 100.0, "channel_gap_ev": 3.154, "values": {"electron_barrier_ev": 1.727, "hole_barrier_ev": 0.952, "insulator_gap_ev": 5.833, "density_g_cm3": 7.774, "optical_permittivity": 4.109}, "standard_errors_of_sampling": {"electron_barrier_ev": 0.111, "hole_barrier_ev": 0.11, "insulator_gap_ev": 0.103, "density_g_cm3": 0.041, "optical_permittivity": 0.019}, "partly_crystallised_but_counted_with_the_rest": {"stacks": "1 of 10", "cells_of_the_glass": "0 of 6"}, "definitions": "The barrier for holes is the channel's valence edge less the insulator's, and that for electrons is the insulator's conduction edge less the channel's. By our own rule, the glass's valence edge passes over one filled level for every 20 anions, which in oxides usually puts it 0.2 to 0.7 eV under the highest, and with nitrogen can put it further. Its conduction edge passes over up to as many empty levels that are spread over fewer than ten atoms.", "run_times": ["r²SCAN and HSE06 on the channel's crystal in our DFT code (4 atoms): 11 s on 16 vCPUs (Intel Xeon).", "melt, quench and vibrations of the glass with PET-MAD, 6 runs (98 atoms): 1,473 to 1,861 s each on 4 vCPUs (AMD EPYC).", "r²SCAN relaxation of the glass in our DFT code, 6 runs (98 atoms): 194 to 507 s each on 16 vCPUs (AMD EPYC, Intel Xeon).", "levels of the glass in our DFT code, once with HSE06 and twice with dielectric-dependent PBE0, 6 runs (98 atoms): 481 to 1,260 s each on 16 vCPUs (AMD EPYC, Intel Xeon).", "melt and quench of the insulator on the channel with PET-MAD, 10 runs (275 atoms): 713 to 2,012 s each on 16 vCPUs (AMD EPYC, Intel Xeon).", "r²SCAN relaxation of the stack in our DFT code, 10 runs (365 atoms): 446 to 1,000 s each on 16 vCPUs (AMD EPYC, Intel Xeon)."]}